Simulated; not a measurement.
{"formula": "In2AlSb3", "space_group": "I-4m2", "property": "a calculation that gave no result", "of": {"calculation": "a search for hops corrected by DFT", "settings": {"ion": "Sb", "by": "interstitial", "charge": 0, "directions": 3}}, "method": {"name": "a search for hops corrected by DFT, for the crystal as relaxed in r²SCAN+rVV10", "program": "UPET 0.3.1, and the DFT code"}, "notes": ["The remaining notes are on the crystal's structure and ground state.", "Without spin–orbit coupling, a narrow gap in r²SCAN+rVV10 of a compound of Sb, Te, Hg or Tl can be too wide as well as too narrow.", "With spin–orbit coupling a gap in r²SCAN+rVV10 is usually too narrow, so it needn't be nearer the real one than the gap without."], "structure": {"cell": {"a": 4.519, "c": 19.214}, "sites": [["In", "4e", 0, 0, 0.3365], ["Al", "2a", 0, 0, 0], ["Sb", "2c", 0, 0.5, 0.25], ["Sb", "4f", 0, 0.5, 0.5762]], "relaxed_in": "r²SCAN+rVV10", "starting_structure": "a calculated one, made by putting other elements into a structure from the Materials Project or the Crystallography Open Database and relaxing it with the learned potential PET-OMat"}, "ground_state": {"method": "r²SCAN+rVV10", "program": "dft", "energy_above_hull_meV_per_atom": 8, "magnetic_order": "none"}, "notes_on_the_results": {"notes": ["No barrier is given for interstitial Sb in a neutral cell in all three directions, since DFT didn't settle the saddle in 10 steps from the learned potential's structure. The search ran in the learned potential PET-MAD, in a supercell of 54 atoms that repeats every 13.6 Å, with the crystal's lattice held. The supercell is neutral, but its interstitial may pass charge to the crystal's bands, and a real one may be charged. As the potential relaxes it in this supercell, without DFT, the interstitial can rest in several forms. The lowest turned up only along one of the paths, and is a pair of Sb atoms 2.77 Å apart that share one Sb2 site. Form A, which is 0.18 eV higher, is at (0.19, 0.40, 0.44), with 1 Al at 2.54 Å and 2 Sb at 2.74 to 2.94 Å. Form B, which is 0.21 eV higher, is a pair of Sb atoms 2.80 Å apart that share one Sb1 site. Form C, which is 0.21 eV higher, is a pair of Sb atoms 2.78 Å apart that share one Sb2 site. Form D, which is 0.22 eV higher, is at (0.50, 0.20, 0.24), with 1 In at 2.70 Å and 2 Sb at 2.81 Å. In r²SCAN+rVV10, the form that turned up along a path is the lowest, and form C is 0.26 eV higher, form B is 0.26 eV higher, form A is 0.30 eV higher and form D is 0.43 eV higher. Energies are counted from the interstitial's lowest form, and the potential's values, in the same supercell, are in brackets. Those values, all of the potential's other figures below and the lengths of the hops come from structures that the potential relaxed and DFT didn't. The interstitial's hops calculated in r²SCAN+rVV10 are one from form C to form A, in which 2 atoms move together, by 1.99 and 1.69 Å, with its saddle at 0.31 eV (0.45); one from form B to form D, in which 2 atoms move together, by 1.81 and 1.57 Å, at 0.45 eV (0.59); one from form C to form D, in which 2 atoms move together, by 2.57 and 1.40 Å, at 0.57 eV (0.67); one from form D to form D, of 1.37 Å, at 0.78 eV (0.30); one from form B to form A, in which 2 atoms move together, by 2.97 and 1.57 Å, at 0.78 eV (0.47); one from form C to form B, in which 3 atoms move, but not in step, by 2.11, 1.57 and 1.40 Å, at 0.78 eV (0.47); one from form C to form A, in which 2 atoms move together, by 2.14 and 1.40 Å, at 0.79 eV (0.44). DFT's steps broke off before they had settled the saddle at 0.79 eV, so that energy is only the last step's, and is no result. The potential's own energies, on structures that it relaxed and DFT didn't, give 0.59 eV in this supercell. DFT has no energy for the saddle that limits the path, so none of its figures counts as a value. For such a defect a potential can be much farther from DFT than for a simple ion in a salt. In the supercell the potential has 0.46 eV for the saddle that limits its own easiest path, and on the same structures, with no atom moved, a second potential, PET-OMat, has 0.29 eV."]}, "run_times": {"this_calculation": ["The learned potential PET-MAD, relaxations and nudged elastic bands for an interstitial's hops, then single points of the smaller cell in PET-OMat (55 atoms, at least 35 paths, minima and saddles relaxed again with 325 atoms): 2.1 h on 16 vCPUs (AMD EPYC).", "The learned potential PET-MAD, finite-difference Hessian to precondition DFT's steps, 12 runs (55 atoms): 30 to 69 s each on 4 vCPUs, summing to 10 min.", "r²SCAN+rVV10 single point, 51 runs (55 atoms, 4 k-points, spin-polarised): 19 to 78 s each on 16 vCPUs (AMD EPYC), summing to 27 min.", "Together these used 42 vCPU-hours."]}}